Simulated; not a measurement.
{"formula": "Sc5Bi3", "space_group": "Pnma", "property": "relaxed structure and formation energy", "method": {"name": "r²SCAN", "program": "dft", "known_error": "On compounds other than oxides and halides in our tests, it missed measured formation enthalpies by 0.06 eV per atom and volumes by 1.6% on average. Its competing phases and elements may have used one too. Put on one zero, their energies agreed within 0.13 meV per atom in nine of ten, but about one magnetic run in fifty ended in another state."}, "notes": ["A learned potential took the relaxation's first steps, and DFT finished it. No distortion of lower symmetry was looked for, except any that an order of spins or orbitals brings, so the crystal may be unstable against one.", "The values with spin–orbit coupling rest on a further run, with no atom moved and the spins started along c. All the others leave it out. In our tests on four compounds of Pb, formation energies lay 0.12 eV per atom below measured enthalpies on average without the coupling, and 0.03 below with it.", "The hull is built from a list of measured and predicted phases of these elements, in the same method. Most of those were relaxed by a learned potential and then loosely by DFT, which in a few left the potential's cell as it was.", "In our tests the cohesive energies of 22 transition metals missed by 0.4 eV per atom on average, and a compound carries its elements' errors in proportion.", "Without spin–orbit coupling, which lowers free atoms of Tl, Pb, Bi and Po, the cohesive energy is too high.", "The states at the Fermi level are averaged over about 0.1 eV.", "A label such as Sc1 counts that element's sites, in the structure's order.", "Our list of phases has no other structure of this formula, so none was compared."], "caution": "Some of these results are doubtful; see the notes after them.", "structure": {"cell": {"a": 11.322, "b": 8.936, "c": 7.814}, "sites": [["Sc", "4c", 0.006, 0.25, 0.0207], ["Sc", "4c", 0.231, 0.25, 0.324], ["Sc", "4c", 0.2878, 0.25, 0.8393], ["Sc", "8d", 0.065, 0.0645, 0.6932], ["Bi", "4c", 0.4746, 0.25, 0.0982], ["Bi", "8d", 0.1755, 0.5091, 0.064]], "relaxed_in": "r²SCAN", "before_relaxation": {"source": "a calculated one from the Materials Project", "space_group": "Pnma", "cell": {"a": 11.337, "b": 8.957, "c": 7.83}, "sites": [["Sc", "4c", 0.006, 0.25, 0.021], ["Sc", "4c", 0.2306, 0.25, 0.3241], ["Sc", "4c", 0.2871, 0.25, 0.8397], ["Sc", "8d", 0.0645, 0.0648, 0.6935], ["Bi", "4c", 0.4741, 0.25, 0.0981], ["Bi", "8d", 0.1757, 0.5093, 0.0643]]}}, "values": {"formation_energy_eV_per_atom": -0.711, "energy_above_hull_meV_per_atom": 0, "cohesive_energy_eV_per_atom": 4.08, "band_gap_eV": 0.0, "states_at_fermi_level_per_eV_per_atom": 0.73, "unenhanced_sommerfeld_coefficient_mJ_per_K2_per_mol_of_atoms": 1.71, "density_g_per_cm3": 7.16, "volume_Å3_per_atom": 24.7, "magnetic_order": "ferromagnetic", "kind_of_order_is_decided_in_this_method": false, "net_moment_μB_per_formula_unit": 1.41, "formation_energy_with_spin_orbit_eV_per_atom": -0.679, "band_gap_with_spin_orbit_eV": 0.0, "states_at_fermi_level_with_spin_orbit_per_eV_per_atom": 0.72, "dimensions_of_bonding": 3, "is_polar": false, "nearest_neighbours_Å": {"Sc–Bi": 2.93}, "neighbours": {"Sc1": "5 Bi (1 at 3.00, 2 at 3.03 and 2 at 3.05 Å) and 8 Sc at 3.12 to 3.74 Å", "Sc2": "6 Bi at 2.97 to 3.27 Å and 2 Sc at 3.34 and 3.48 Å", "Sc3": "5 Bi (1 at 2.93, 2 at 3.07 and 2 at 3.17 Å) and 5 Sc (2 at 3.23, 1 at 3.49 and 2 at 3.56 Å)", "Sc4": "5 Bi at 2.94 to 3.36 Å and 8 Sc at 3.12 to 3.82 Å", "Bi1": "8 Sc at 2.93 to 3.27 Å [triangular dodecahedron]", "Bi2": "9 Sc at 3.03 to 3.36 Å"}, "lowest_mixture_of_other_formulas": [{"formula": "Sc2Bi", "space_group": "P4/nmm", "share_of_atoms": 0.75, "formation_energy_eV_per_atom": -0.66, "structure_is_by_analogy": true}, {"formula": "ScBi", "space_group": "P6_3/mmc", "share_of_atoms": 0.25, "formation_energy_eV_per_atom": -0.85, "structure_is_from": "our own calculations"}], "energy_above_that_mixture_meV_per_atom": -3}, "notes_on_the_results": {"notes": ["The formation energy is relative to hcp Sc (ferromagnetic in r²SCAN, unlike the real metal; the moments lower it by about 40 meV per atom) and rhombohedral Bi.", "The relaxed crystal is itself among the listed phases, one from the Materials Project, and the Materials Project or the COD lists a sample in its space group.", "The magnetic order is undecided, since the lowest states are too close to rank with confidence. DFT often gives a metal weak moments that the real one lacks, so this one's may not be real."]}, "run_times": {"relaxation_and_ground_state": ["The learned potential PET-MAD, first guess at the structure, which DFT may not use (32 atoms): 10 s on 4 vCPUs (Intel Xeon).", "r²SCAN single point, 57 runs (32 atoms): from 19 s (72 k-points, light settings) to 6.7 min (72 k-points, spin-polarised, light settings) on 16 vCPUs (AMD EPYC), summing to 2.3 h.", "r²SCAN relaxation (32 atoms, 72 k-points, spin-polarised, 4 steps): 2.1 min on 16 vCPUs (AMD EPYC).", "r²SCAN single point, 25 runs (spin-polarised, light settings): from 3.2 min to 32 min (both of those: 32 atoms, 72 k-points) on 16 vCPUs (AMD EPYC), summing to 5.0 h.", "r²SCAN single point, 6 runs (32 atoms, 72 k-points, spin-polarised, light settings): 8.1 to 19 min each on 32 vCPUs (AMD EPYC), summing to 75 min.", "r²SCAN single point, with its SCF unconverged, 4 runs (32 atoms, 72 k-points, spin-polarised, light settings): 14 to 21 min each on 16 vCPUs (AMD EPYC), summing to 73 min.", "r²SCAN single point with band energies (32 atoms, 120 k-points, bands at 90 k-points, spin-polarised): 3.4 min on 16 vCPUs (AMD EPYC).", "r²SCAN single point with density of states (32 atoms, 36 k-points, 288-point k-mesh for the density of states, spin-polarised): 99 s on 16 vCPUs (AMD EPYC).", "r²SCAN+SOC single point with density of states (32 atoms, 36 k-points, 288-point k-mesh for the density of states): 48 min on 16 vCPUs (AMD EPYC).", "Together these used 191 vCPU-hours."]}}